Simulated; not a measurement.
{"title": "On fluorinated monoclinic ZrO₂(-111), with 18.0 F per nm², one Zr atom takes 3 Cl in exchange for the surface's halide", "sort": "ligand exchange", "process": "A model of a step in thermal atomic layer etching. Materials and reagents are varied systematically, so this pair needn't be a known or workable etch.", "surface": "fluorinated monoclinic ZrO₂(-111), with 18.0 F per nm². The reacting atom is one of the top Zr atoms, chosen for its bonds to F. As prepared it has 5 F and 3 O as neighbours, of which 1 F is terminal. But the starting surface here is a rebuilt form that a search found, 0.85 eV below the prepared one in r²SCAN+rVV10, in which the Zr atom has already come out onto the surface, 6.4 Å from its site, and has 6 F as neighbours. An O and an F have also traded sites 8 Å from that atom, which gives 0.2 eV of that gain.", "notation": "Each energy is that of its equation's right side less the left, so it's negative where energy is released. What isn't in square brackets is a gas.", "series": [{"series": "On fluorides and fluorinated surfaces, a metal atom takes 3 Cl in exchange for the surface's halide", "what_changes": "the surface", "here": "fluorinated monoclinic ZrO₂(-111), with 18.0 F per nm²"}, {"series": "On fluorinated monoclinic ZrO₂(-111), with 18.0 F per nm², one Zr atom takes 3 of an anionic ligand in exchange for the surface's halide", "what_changes": "the ligand", "here": "Cl"}, {"series": "On fluorinated monoclinic ZrO₂(-111), with 18.0 F per nm², one Zr atom takes one Cl after another", "what_changes": "their number", "here": 3}], "method": {"slab": "The slab was cut from the bulk crystal, with 3 trilayers, of which the lowest is held. Some of the top layer's O were each exchanged for two F, at places that were sought with the learned potential PET-MAD and ranked in r²SCAN+rVV10. That layer is an oxyfluoride, with about a quarter of the F below the surface. Its back has the same ending, which is held too. For this record DFT relaxed all but the 48 held atoms of the slab's 132 (Zr₃₆O₄₈F₄₈), in a periodic cell of 11.97 by 12.18 Å at 114° (1.33 nm²) that is 30 Å high.", "dft": "Plane-wave PAW DFT in our DFT code, with a cutoff of 570 eV (around which the plane waves fade out), the Γ point alone, Gaussian smearing of 0.02 eV and a dipole correction. Each gas is one molecule in a box, at the same cutoff. Structures were converged on r²SCAN+rVV10's own forces, to 0.03 eV/Å unless a doubt says otherwise, by our optimiser, in which a learned potential only chooses the next point. Each energy is then a single point with a search for lower electronic states, magnetic ones included. The values in HSE06-D3(BJ), rev-vdW-DF2, RPBE and ωB97M-V are such single points on r²SCAN+rVV10's structures, and not those methods' own minima or saddles. RPBE has no dispersion term, so can put a state that dispersion binds, as it does a large adsorbed molecule, far too high.", "search": "Each changed surface was searched with the potential PET-MAD-S 1.6, learned from r²SCAN without spin, with D3(BJ) added, in 432 to 768 relaxations from random starts, short hot dynamics, ligands placed anew and hops of anions. Only forms in which every ligand is whole and bonded to the reacting atom, and no other metal atom has moved by over 1.6 Å, were counted. Those counts include a deeper search, from new starts and with more moves of anions, for the starting surface, the surface with 2 Cl on its Zr atom and 2 F fewer, the surface with 3 Cl on its Zr atom and 3 F fewer and the surface without its Zr atom and 4 F. The prepared surface stays the start unless DFT puts another form over 0.1 eV lower. A further search began from a form of the state before that DFT had relaxed. The vacancy was also searched without the limit on moves, which found nothing over 0.1 eV below the given form. More starts were then made from these states' forms and their relatives' (with other ligands, or more or fewer, on this slab or a like one), and most were first relaxed and ranked with a second learned potential. Such a start led DFT to the given form of [the starting surface], [the surface with 2 Cl on its Zr atom and 2 F fewer], [the surface with 3 Cl on its Zr atom and 3 F fewer] and [the surface without its Zr atom and 4 F]. This record's counts and times leave out that ranking, and the starts that weren't kept. Molecules' shapes and spins were searched with the learned potential OrbMol-v2. DFT relaxed the lowest one or few of each, and its own lowest is given. A lower form may exist."}, "known_errors": ["This sort missed our check against the temperatures at which chlorosilanes and TiCl₄ begin to etch fluoride powders, which tests only an order. Over 17 cases, the energy of an atom's whole removal from one flat face in r²SCAN+rVV10 put 28 of 38 like pairs (74%) in the measured order, where the mark was 75% and chance gives 50%. Those cases rest on seven slabs, and no other ligand or sort of surface was tested.", "A search with twice the effort and another seed led DFT to a form of one of the changed surfaces over 0.1 eV lower in 11 of 46 repeated cases (by up to 1.33 eV). Those repeats were made without any deeper search. On halides, slabs with 1.5 to 2.1 times the atoms changed 12 cases' energies by 0.076 eV on average (2.1% of their mean size), and by at most 0.22. VASP, on the same structures and where it found the same total moments, changed 26 cases' energies by 0.035 eV on average (1.3% of their mean size), and by at most 0.18. A finer k-mesh changed 24 cases' energies by 0.007 eV on average (0.2% of their mean size), and by at most 0.08.", "With two or more ligands on the atom, one search alone can miss a far lower form. ", "Molecules and crystals passed our check of the changes between like cases, against measured or tabulated enthalpies, which include the vibrations that these energies lack. r²SCAN+rVV10's mean errors, with their shares of the enthalpies' mean size, were 0.17 eV (5%) for 19 sublimations of halides, 0.10 eV (9%) for 13 gaseous dimers and adducts, 0.31 eV (33%) for 9 gas reactions that each exchange two to four F for Cl (half of it from InF₃ alone) and 0.33 eV (35%) for 4 reactions that form gaseous acetylacetonates. In the first two groups its values mostly lie above the enthalpies. On r²SCAN+rVV10's structures the four shares were 4, 8, 50 and 52% in HSE06-D3(BJ); 11, 10, 39 and 46% in rev-vdW-DF2; 43, 42, 41 and 53% in RPBE; 4, 5, 35 and 24% in ωB97M-V.", "Energies are electronic ones, extrapolated to no smearing, with no zero-point, thermal or entropy terms and no spin–orbit coupling. They hold for this slab and coverage, and the slab's size wasn't varied for this case.", "These are differences between minima. No barrier was calculated, nor any decomposition of the ligands, and each gas is the one written molecule, though some would condense or form larger ones."], "values": [{"quantity": "energy to take up the last ligand from its acid", "definition": "[the surface with 2 Cl on its Zr atom and 2 F fewer] + HCl → [the surface with 3 Cl on its Zr atom and 3 F fewer] + HF", "eV": {"r²SCAN+rVV10": 0.26, "HSE06-D3(BJ)": 0.16, "rev-vdW-DF2": 0.27, "RPBE": 0.34, "ωB97M-V": 0.27}, "agreement": "The 4 methods with dispersion agree on the sign, and span 0.11 eV, or 42% of r²SCAN+rVV10's value. RPBE, without dispersion, has the same sign as r²SCAN+rVV10."}, {"quantity": "energy for the atom to leave with its ligands", "definition": "[the surface with 3 Cl on its Zr atom and 3 F fewer] → [the surface without its Zr atom and 4 F] + ZrFCl₃", "eV": {"r²SCAN+rVV10": 2.51, "HSE06-D3(BJ)": 2.43, "rev-vdW-DF2": 1.98, "RPBE": 0.59, "ωB97M-V": 2.6}, "agreement": "The 4 methods with dispersion agree on the sign, and span 0.62 eV, or 25% of r²SCAN+rVV10's value. RPBE, without dispersion, has the same sign as r²SCAN+rVV10."}, {"quantity": "energy for the atom to leave as its plain halide", "definition": "[the starting surface] → [the surface without its Zr atom and 4 F] + ZrF₄", "eV": {"r²SCAN+rVV10": 2.66, "HSE06-D3(BJ)": 2.46, "rev-vdW-DF2": 2.09, "RPBE": 0.89, "ωB97M-V": 2.71}, "agreement": "The 4 methods with dispersion agree on the sign, and span 0.62 eV, or 23% of r²SCAN+rVV10's value. RPBE, without dispersion, has the same sign as r²SCAN+rVV10."}, {"quantity": "energy of the whole removal from this site", "definition": "[the starting surface] + 3 HCl → [the surface without its Zr atom and 4 F] + ZrFCl₃ + 3 HF", "eV": {"r²SCAN+rVV10": 3.25, "HSE06-D3(BJ)": 2.89, "rev-vdW-DF2": 2.77, "RPBE": 1.61, "ωB97M-V": 3.36}, "agreement": "The 4 methods with dispersion agree on the sign, and span 0.59 eV, or 18% of r²SCAN+rVV10's value. RPBE, without dispersion, has the same sign as r²SCAN+rVV10."}, {"quantity": "energy to take up the last ligand from another reagent", "definition": "[the surface with 2 Cl on its Zr atom and 2 F fewer] + SiCl₄ → [the surface with 3 Cl on its Zr atom and 3 F fewer] + SiFCl₃", "eV": {"r²SCAN+rVV10": -0.28, "HSE06-D3(BJ)": -0.27, "rev-vdW-DF2": -0.21, "RPBE": -0.12, "ωB97M-V": -0.25}, "agreement": "The 4 methods with dispersion agree on the sign, and span 0.07 eV, or 25% of r²SCAN+rVV10's value. RPBE, without dispersion, has the same sign as r²SCAN+rVV10."}, {"quantity": "energy of the whole removal from this site by that reagent", "definition": "[the starting surface] + 3 SiCl₄ → [the surface without its Zr atom and 4 F] + ZrFCl₃ + 3 SiFCl₃", "eV": {"r²SCAN+rVV10": 1.62, "HSE06-D3(BJ)": 1.59, "rev-vdW-DF2": 1.33, "RPBE": 0.23, "ωB97M-V": 1.8}, "agreement": "The 4 methods with dispersion agree on the sign, and span 0.47 eV, or 29% of r²SCAN+rVV10's value. RPBE, without dispersion, has the same sign as r²SCAN+rVV10."}], "states": {"about": "All of these are r²SCAN+rVV10's, unless a key names another method. An atom's number is its place in the cell, and a bonded neighbour is any atom within about 1.3 times the sum of the covalent radii. A slab's gap and edges are those of the whole thin slab at its k-points, surface states and underside included, so they aren't the material's own. Where a molecule has no bound empty level, its LUMO is a state of its box. The dipole is the whole cell's, and is positive where its positive end is on top. Numbers differ from state to state. Positions are those of the reacting atom, its ligands and their bonded neighbours, or of the atoms around a vacancy, with the vacuum along +z.", "each": [{"state": "the starting surface", "formula": "Zr₃₆O₄₈F₄₈", "other_starts_relaxed_by_dft_lie_higher_by_eV": [0.19, 0.33, 0.33, 0.37, 0.37, 0.43, 0.43, 0.85], "bonded_neighbours_Å": {"Zr112": "F128 1.89, F131 1.89, F95 1.90, F124 2.22, F130 2.22, F127 2.24"}, "bonds_that_tie_it_to_the_surface_Å": {"Zr112": [2.22, 2.22, 2.24]}, "bader_charges_e": {"Zr112": 2.82}, "gap_eV": {"r²SCAN+rVV10": 4.6, "HSE06-D3(BJ)": 5.74}, "band_edges_from_the_vacuum_eV": {"r²SCAN+rVV10": {"highest_filled": -9.79, "lowest_empty": -5.18}, "HSE06-D3(BJ)": {"highest_filled": -10.65, "lowest_empty": -4.91}}, "dipole_e_Å": -0.2, "positions_Å": "F95 0.27 -3.77 18.82; Zr112 -0.48 -2.16 18.16; F124 -1.20 -0.70 16.65; F127 0.88 -2.41 16.40; F128 -1.99 -1.82 19.26; F130 -1.85 -3.40 16.92; F131 0.73 -0.84 18.77"}, {"state": "the surface with 2 Cl on its Zr atom and 2 F fewer", "formula": "Zr₃₆O₄₈Cl₂F₄₆", "other_starts_relaxed_by_dft_lie_higher_by_eV": [0.19, 0.19, 0.26, 0.36, 0.36, 1.37, 1.54, 1.56, 1.59], "bonded_neighbours_Å": {"Zr111": "F129 1.88, F123 2.21, F128 2.22, F125 2.23, Cl131 2.34, Cl132 2.35"}, "bonds_that_tie_it_to_the_surface_Å": {"Zr111": [2.21, 2.22, 2.23]}, "ligands'_bonds_to_metal_atoms_Å": ["Cl: Cl131–Zr111 2.34", "Cl: Cl132–Zr111 2.35"], "rise_from_its_starting_place_Å": 0.01, "bader_charges_e": {"Zr111": 2.65, "Cl131": -0.6, "Cl132": -0.61, "sum over the ligands": -1.21}, "gap_eV": {"r²SCAN+rVV10": 3.31, "HSE06-D3(BJ)": 4.22}, "dipole_e_Å": -0.24}, {"state": "the surface with 3 Cl on its Zr atom and 3 F fewer", "formula": "Zr₃₆O₄₈Cl₃F₄₅", "other_starts_relaxed_by_dft_lie_higher_by_eV": [0.18, 0.18, 0.23, 0.26, 0.36, 1.54, 1.59, 1.62, 1.63], "bonded_neighbours_Å": {"Zr111": "F123 2.20, F128 2.22, F125 2.24, Cl132 2.33, Cl130 2.34, Cl131 2.34"}, "bonds_that_tie_it_to_the_surface_Å": {"Zr111": [2.2, 2.22, 2.24]}, "ligands'_bonds_to_metal_atoms_Å": ["Cl: Cl130–Zr111 2.34", "Cl: Cl131–Zr111 2.34", "Cl: Cl132–Zr111 2.33"], "rise_from_its_starting_place_Å": 0.02, "bader_charges_e": {"Zr111": 2.55, "Cl130": -0.58, "Cl131": -0.59, "Cl132": -0.58, "sum over the ligands": -1.76}, "gap_eV": {"r²SCAN+rVV10": 3.25, "HSE06-D3(BJ)": 4.15}, "band_edges_from_the_vacuum_eV": {"r²SCAN+rVV10": {"highest_filled": -8.46, "lowest_empty": -5.21}, "HSE06-D3(BJ)": {"highest_filled": -9.08, "lowest_empty": -4.93}}, "dipole_e_Å": -0.22, "positions_Å": "Zr111 -0.52 -2.10 18.18; F123 -1.21 -0.70 16.64; F125 0.84 -2.37 16.41; F128 -1.81 -3.37 16.90; Cl130 0.92 -0.45 19.00; Cl131 0.42 -4.04 19.12; Cl132 -2.42 -1.71 19.46"}, {"state": "HCl", "formula": "HCl", "bonded_neighbours_Å": {"H1": "Cl2 1.28"}, "bader_charges_e": {"H1": 0.29, "Cl2": -0.29}}, {"state": "HF", "formula": "HF", "bonded_neighbours_Å": {"H1": "F2 0.92"}, "bader_charges_e": {"H1": 0.72, "F2": -0.72}}, {"state": "the surface without its Zr atom and 4 F", "formula": "Zr₃₅O₄₈F₄₄", "other_starts_relaxed_by_dft_lie_higher_by_eV": [0.06, 0.09, 0.1, 0.12, 0.15, 1.17, 1.21, 1.3, 1.33, 1.37], "bonded_neighbours_Å": {"F123": "Zr105 1.89", "F126": "Zr111 1.89", "F121": "Zr102 1.89", "Zr105": "F123 1.89, F99 2.23, O92 2.12, O109 2.15, O89 2.19, O86 2.23, O79 2.25", "F124": "Zr106 1.90", "Zr112": "F127 1.88, F117 2.12, F100 2.24, F114 2.41, O85 2.06, O109 2.15, O89 2.16", "Zr106": "F124 1.90, F119 2.19, O88 2.11, O108 2.13, O85 2.16, O91 2.25, O80 2.30"}, "gap_eV": {"r²SCAN+rVV10": 4.55, "HSE06-D3(BJ)": 5.69}, "dipole_e_Å": 0.01, "positions_Å": "Zr105 8.45 9.46 14.56; Zr106 14.61 13.20 14.60; Zr112 11.37 10.92 15.24; F121 5.50 10.90 16.69; F123 8.24 9.57 16.44; F124 14.81 12.93 16.47; F126 4.81 7.33 17.01"}, {"state": "ZrFCl₃", "formula": "ZrCl₃F", "bonded_neighbours_Å": {"Zr1": "F2 1.88, Cl5 2.33, Cl3 2.33, Cl4 2.33"}, "bader_charges_e": {"Zr1": 2.46, "F2": -0.66, "Cl3": -0.6, "Cl4": -0.6, "Cl5": -0.6}, "homo_lumo_gap_eV": {"r²SCAN+rVV10": 5.49, "HSE06-D3(BJ)": 6.4}, "positions_Å": "Zr1 7.87 7.92 8.00; F2 7.62 6.32 8.95; Cl3 7.92 9.69 9.50; Cl4 6.10 8.19 6.51; Cl5 9.88 7.79 6.83"}, {"state": "ZrF₄", "formula": "ZrF₄", "bonded_neighbours_Å": {"Zr1": "F5 1.90, F3 1.90, F2 1.90, F4 1.90"}, "bader_charges_e": {"Zr1": 2.75, "F5": -0.69}}, {"state": "SiCl₄", "formula": "SiCl₄", "bonded_neighbours_Å": {"Si1": "Cl3 2.02, Cl2 2.02, Cl5 2.02, Cl4 2.02"}, "bader_charges_e": {"Si1": 3.03, "Cl5": -0.76}}, {"state": "SiFCl₃", "formula": "SiCl₃F", "bonded_neighbours_Å": {"Si1": "F2 1.57, Cl3 2.01, Cl4 2.01, Cl5 2.01"}, "bader_charges_e": {"Si1": 3.14, "F2": -0.86, "Cl5": -0.76}}]}, "run_times": ["r²SCAN+rVV10 relaxation in our DFT code, with the learned potential PET-MAD choosing the steps, 59 runs (127 to 132 atoms): 41 to 307 s each on 16 vCPUs (AMD EPYC, AMD EPYC 9755, Intel Xeon, Intel Xeon 6975P-C, Intel Xeon Platinum 8488C).", "r²SCAN+rVV10 single point in our DFT code, with a search for lower electronic states, 59 runs (127 to 132 atoms): 79 to 366 s each on 16 vCPUs (AMD EPYC, AMD EPYC 9755, Intel Xeon, Intel Xeon 6975P-C, Intel Xeon Platinum 8488C).", "search for low forms with the learned potential PET-MAD and D3(BJ), 14 runs (127 to 132 atoms): 1,092 to 5,855 s each on 16 vCPUs (AMD EPYC, Intel Xeon).", "search for low forms with the learned potential PET-MAD and D3(BJ), 3 runs (132 atoms): 2,496 to 4,368 s each on 32 vCPUs (AMD EPYC, Intel Xeon).", "rev-vdW-DF2 single point in our DFT code, with a search for lower electronic states, 5 runs (127 to 132 atoms): 92 to 159 s each on 16 vCPUs (AMD EPYC 9755).", "RPBE single point in our DFT code, with a search for lower electronic states, 5 runs (127 to 132 atoms): 79 to 112 s each on 16 vCPUs (AMD EPYC 9755).", "HSE06-D3(BJ) single point in our DFT code, with a search for lower electronic states, 5 runs (127 to 132 atoms): 18 to 25 s each on one H100.", "ωB97M-V single point in our DFT code, with a search for lower electronic states, 5 runs (127 to 132 atoms): 46 to 55 s each on one H100.", "search for a molecule's low forms with the learned potential OrbMol-v2, 6 runs (2 to 5 atoms): 9 to 22 s each on 8 vCPUs (AMD EPYC, Intel Xeon).", "r²SCAN+rVV10 relaxation of a molecule in our DFT code, with the learned potential OrbMol-v2 choosing the steps, 6 runs (2 to 5 atoms): 12 to 17 s each on 16 vCPUs (AMD EPYC).", "r²SCAN+rVV10 single point of a molecule in our DFT code, with a search for lower electronic states, 6 runs (2 to 5 atoms): 31 to 44 s each on 8 vCPUs (AMD EPYC).", "rev-vdW-DF2 single point of a molecule in our DFT code, with a search for lower electronic states, 6 runs (2 to 5 atoms): 18 to 26 s each on 8 vCPUs (AMD EPYC).", "RPBE single point of a molecule in our DFT code, with a search for lower electronic states, 6 runs (2 to 5 atoms): 9 to 13 s each on 8 vCPUs (AMD EPYC).", "HSE06-D3(BJ) single point of a molecule in our DFT code, with a search for lower electronic states, 4 runs (2 to 5 atoms): 17 to 28 s each on 8 vCPUs (AMD EPYC).", "ωB97M-V single point of a molecule in our DFT code, with a search for lower electronic states, 4 runs (2 to 5 atoms): 60 to 99 s each on 8 vCPUs (AMD EPYC).", "HSE06-D3(BJ) single point of a molecule in our DFT code, with a search for lower electronic states (5 atoms): 10 s on one H100.", "ωB97M-V single point of a molecule in our DFT code, with a search for lower electronic states (5 atoms): 19 s on one H100.", "HSE06-D3(BJ) single point of a molecule in our DFT code, with a search for lower electronic states (5 atoms): 12 s on one H200.", "ωB97M-V single point of a molecule in our DFT code, with a search for lower electronic states (5 atoms): 14 s on one H200."]}